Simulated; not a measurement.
{"formula": "Y2RhIrGe2", "space_group": "Pmc2_1", "property": "band gap", "method": {"name": "HSE06, without phonons or spin–orbit coupling", "program": "dft", "known_error": "In our tests HSE06 closed several narrow gaps, of up to 0.3 eV, and an optical one of 0.75 eV. A zero can also be false where the real crystal has a lower symmetry."}, "values": {"band_gap_eV": 0.0, "band_gap_with_spin_orbit_eV": null}, "structure": {"cell": {"a": 4.296, "b": 7.559, "c": 6.904}, "sites": [["Y", "2a", 0, 0.0559, 0], ["Y", "2b", 0.5, 0.4439, 0.0055], ["Rh", "2a", 0, 0.317, 0.3488], ["Ir", "2b", 0.5, 0.1841, 0.6623], ["Ge", "2a", 0, 0.3564, 0.7117], ["Ge", "2b", 0.5, 0.1428, 0.2956]], "relaxed_in": "r²SCAN", "starting_structure": "a guess, made by putting other elements into another crystal's structure, and relaxing or resizing it with learned potentials"}, "ground_state": {"method": "r²SCAN", "program": "dft", "energy_above_hull_meV_per_atom": 0, "band_gap_eV": 0.0, "band_gap_with_spin_orbit_eV": 0.0, "magnetic_order": "none"}, "notes_on_the_results": {"notes": ["HSE06 with spin–orbit coupling wasn't run, since so plain a metal would have no gap with it either."]}, "run_times": {"this_property": ["HSE06 single point with band energies (12 atoms, 72 k-points, bands at 4 k-points): 47 s on 16 vCPUs (AMD EPYC)."]}}